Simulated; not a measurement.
{"formula": "SrPtP2", "space_group": "P2/m", "property": "Bader charges", "method": {"name": "r²SCAN, with Bader's analysis of the density", "program": "our DFT code", "known_error": "In our tests on over 100 crystals, our DFT code's and VASP's mean charges of an element differed by 0.01 e in the median, and by about 0.3 e at most, in perchlorates, where our DFT code's match a calculation with all the electrons."}, "notes": ["A Bader charge is not an oxidation state: in a salt it's usually smaller, and in an alloy it also counts how the atoms share the space.", "Our own script averages the atoms' charges, and gives any maximum of the density on a bond between two like atoms of a non-metal or metalloid to those atoms.", "Electrons between the atoms, as in an electride, count as an atom's unless the density has a maximum there.", "The values leave out spin–orbit coupling."], "structure": {"cell": {"a": 4.572, "b": 3.893, "c": 4.917, "beta": 96.66}, "sites": [["Sr", "1a", 0, 0, 0], ["Pt", "1g", 0.5, 0, 0.5], ["P", "2n", 0.2315, 0.5, 0.6071]], "relaxed_in": "r²SCAN", "starting_structure": "a calculated one from the Alexandria database"}, "values": {"mean_charges_e": {"Sr": 1.46, "Pt": -0.56, "P": -0.45}, "mean_basin_volumes_Å3": {"Sr": 18.7, "Pt": 24.9, "P": 21.7}}, "ground_state": {"method": "r²SCAN", "program": "our DFT code", "energy_above_hull_meV_per_atom": 48, "magnetic_order": "none"}, "run_times": {"this_property": ["Our DFT code, r²SCAN single point with Bader charges (4 atoms, 2,420 k-points): 11 s on 16 vCPUs (AMD EPYC)."]}}